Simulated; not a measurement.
{"formula": "CaIn2O4", "space_group": "Fd-3m", "property": "point defect", "of": {"defect": "interstitial In"}, "method": {"name": "HSE06 supercell at one k-point, with the atoms held where r²SCAN left them after a search in PBEsol, and corrected for its size", "program": "VASP 6.6.1, with our DFT code for the band gap and the permittivities, and pydefect 0.10.1 for the correction", "known_error": "This sort of defect wasn't checked systematically, but donors' levels deeper than 0.1 eV were 0.3 eV from measured ones on average, and anion vacancies' 0.5 eV."}, "notes": ["Charges from +3 to +1 were calculated, in a supercell of 84 atoms whose images lie 11.4 Å apart. There, at one mean-value k-point, away from Γ, VASP relaxed nine defect structures with PBEsol, and then, with r²SCAN, the best at each charge that the defect held. A relaxation stops, often at its first step in the second functional, once it is predicted to gain under 4 meV more in the first or 8 meV in the second, and that gain is counted. One that runs out of steps may have up to 50 meV left. The size correction (after Kumagai and Oba) uses a static permittivity of 9.3.", "Only its likeliest places were calculated, so a lower one may have been missed. Only the nearest neighbours are listed, so longer bonds may be left out.", "The remaining notes are on the crystal's structure and ground state.", "The gap in r²SCAN is typically 20 to 30% too narrow, by our tests."], "caution": "Some of these results are doubtful; see the notes after them.", "structure": {"origin_choice": 2, "cell": {"a": 9.28}, "sites": [["Ca", "8a", 0.125, 0.125, 0.125], ["In", "16d", 0.5, 0.5, 0.5], ["O", "32e", 0.264, 0.264, 0.264]], "relaxed_in": "r²SCAN", "starting_structure": "a calculated one from the Materials Project"}, "values": {"host_band_gap_eV": 3.56, "stable_charges": null, "transition_levels": [{"charges": "+3/+1", "above_valence_band_eV": null, "below_conduction_band_eV": null}, {"charges": "+1/0", "above_valence_band_eV": null, "below_conduction_band_eV": null}]}, "ground_state": {"method": "r²SCAN", "program": "our DFT code", "energy_above_hull_meV_per_atom": 16, "magnetic_order": "none"}, "notes_on_the_results": {"notes": ["VASP then ran HSE06 on four of the defect's structures and on the perfect cell, with the atoms held. Those are the states that were stable in r²SCAN or might become so, and the hybrid hasn't tested any other charge. The valence-band top is the perfect cell's highest level, moved by r²SCAN's step from its k-point to the true top, and the gap of 3.6 eV is HSE06's by our DFT code.", "As the Fermi level rises through the gap, the defect's charge seems to go from +3 to +1, then 0. (+3/+1) isn't settled: at a charge of +2, the study in r²SCAN, with self-interaction taken out, traps its electron, and the hybrid binds it less than that study does, and by under 0.6 eV if at all, on a structure from that study. Whatever that state's energy, the charges +3 and +1 cross 3.13 eV above the valence-band top and 0.44 eV below the conduction-band bottom. The charge of +1 may not be stable at all, since the state at a charge of +2 may lie lower. (+1/0) is shallow: no supercell had that charge, and a hydrogen-like model with a calculated band mass of 0.32 free-electron masses binds it by roughly 0.05 eV. No negative state was found to be stable in the gap.", "Counting from the valence-band top, the study from r²SCAN's energies, in the same gap, has (+3/+2) at 2.88 eV; (+2/+1) unsettled at 3.29 eV; (+1/0) shallow, about 0.05 eV from the conduction-band bottom by a hydrogen-like model. That study's energy at a charge of +2 isn't plain r²SCAN's, whose self-interaction tends to spread a carrier. The trapped electron's energy is taken from its orbital, as calculated in the same structure without that carrier. Not all of that study's levels are settled.", "At a charge of +3, it has 6 O at 2.10 to 2.45 Å, and one Ca atom has moved 1.6 Å away from it. At a charge of +1, it has 3 O at 2.10 to 2.43 Å, and one Ca atom has moved 1.7 Å away from it.", "With self-interaction taken out, the study in r²SCAN traps an electron 0.68 eV from the conduction-band bottom, at a charge of +2. Methods can differ by half an eV or more on such a carrier, even on one structure.", "No run was made at a charge of 0, so a deeper state there isn't ruled out. No run was made at a negative charge, since the search stops where PBEsol shows no level of the defect's own for more electrons, so such a state isn't ruled out.", "These further numbers aren't settled. A state at a charge of +2 isn't counted, since a carrier is bound less than in r²SCAN with its self-interaction taken out. If it is counted, then by HSE06's own states, at +3, +2 and +1, the metastable (+3/+2) lies 0.29 eV below the conduction-band bottom. At a charge of +2 another structure lies 0.02 eV lower, but there a carrier has a wide orbital, which in so small a cell gains too much by exchange with itself.", "HSE06 often makes so wide a gap too narrow, by a few tenths of an eV or, in the widest, by over 2 eV, so levels may lie further from one edge or both than is given, and one just inside the true gap may be missed.", "The remaining notes are on the crystal's structure and ground state.", "The crystal lies 16 meV per atom above another structure of this formula, one built by analogy with a form of SrIn₂O₄, in space group Pnma."]}, "run_times": {"this_property": ["Our DFT code, r²SCAN single point (14 atoms, 4×4×4 k-mesh): 6 s on 4 vCPUs (Intel Xeon).", "Our DFT code, HSE06 single point with band energies (14 atoms, 4×4×4 k-mesh, bands at 1 k-point): 21 s on 16 vCPUs (Intel Xeon).", "Our DFT code, r²SCAN single point with band energies (14 atoms, 5×5×5 k-mesh, bands at 4 k-points): 4 s on 4 vCPUs (Intel Xeon 6975P-C).", "Our DFT code, r²SCAN DFPT Γ-point phonons, permittivity and Born charges with their ground state (14 atoms, 4×4×4 k-mesh, further k-points of its own for the field's response): 55 s on 4 vCPUs (Intel Xeon 6975P-C).", "pydefect, finite-size charge corrections, 19 runs: 2 to 4 s each on 4 vCPUs (AMD EPYC), summing to 50 s.", "Its runs, timed or not, include those on the perfect crystal, and the semilocal search for the defect's structures."]}}